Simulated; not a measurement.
{"formula": "CaAl2O(BO3)2", "space_group": "R-3c", "property": "surface energy and band edges", "of": {"face": "(0 0 0 1)", "termination": "half a plane of Ca, with O3B at 1.48 Å beneath it as cut"}, "method": {"name": "r²SCAN on a slab, with HSE06 for the band edges that are marked so", "program": "dft", "known_error": "In our tests on ten faces, ionisation energies were on average 0.4 eV off in HSE06 and 0.8 in r²SCAN, and up to 1.1 and 1.7 too low (MgO), and seven faces' affinities 0.3 and 0.4 eV off on average, and up to 0.9 and 1.2; the surface energy is untested."}, "notes": ["The band edges are the crystal's own, and leave out the face's states in the gap.", "The cut leaves half of one plane on each side, and a face that ends in a whole plane can have very different values.", "The cut breaks 14.9 Ca–O (2.38 Å) bonds per nm², for the two new faces together.", "The slab is bare and stoichiometric. A learned potential (PET-OMat) chose its cut and starting positions, from which r²SCAN relaxed it, with its middle held. A reconstruction may have been missed.", "The remaining notes are on the crystal's structure and ground state.", "The gap in r²SCAN is typically 20 to 30% too narrow, by our tests."], "caution": "Some of these results are doubtful; see the notes after them.", "structure": {"cell": {"a": 4.821, "c": 46.675}, "sites": [["Ca", "6b", 0, 0, 0], ["Al", "12c", 0, 0, 0.2141], ["B", "12c", 0, 0, 0.1343], ["O", "6a", 0, 0, 0.25], ["O", "36f", 0.0316, 0.4032, 0.0314]], "relaxed_in": "r²SCAN", "starting_structure": "a calculated one from the Materials Project", "slab": {"atoms": 96, "thickness_A": 31.1, "surface_cell": {"a": 4.82, "b": 8.35, "gamma": 90.0}}}, "values": {"surface_energy_J_per_m2": 1.02, "ionisation_energy_eV": 5.2, "electron_affinity_eV": -0.26, "ionisation_energy_hse06_eV": 5.98, "electron_affinity_hse06_eV": -0.6, "gap_at_face_eV": 4.12, "filled_surface_states_above_valence_top_eV": 0.35, "empty_surface_states_below_conduction_bottom_eV": 1.0, "tensile_surface_stress_averaged_over_directions_N_per_m": -1.9, "outer_atoms_move_out_from_slab_middle_A": {"Ca": -0.82}}, "ground_state": {"method": "r²SCAN", "program": "dft", "energy_above_hull_meV_per_atom": 20, "magnetic_order": "none"}, "notes_on_the_results": {"notes": ["The lowest of the face's empty states lies only 0.74 eV under the vacuum level, and so may reach well outside the face."]}, "run_times": {"this_property": ["The learned potential PET-OMat, first guess at the structure, which DFT may not use (24 atoms): 9 s on 4 vCPUs (Intel Xeon).", "The learned potential PET-OMat, screening and relaxations of candidate slabs, 5 runs: from 1.8 min (at most 128 atoms, 1 face) to 15 min (at most 128 atoms, 14 faces) on 16 vCPUs, summing to 31 min.", "r²SCAN relaxation in a fixed cell, 4 runs (cell with vacuum): from 31 s (48 atoms, 8 k-points, 7 steps) to 75 s (144 atoms, 4 k-points, 9 steps) on 16 vCPUs (AMD EPYC), summing to 3.3 min.", "r²SCAN single point, 15 runs: from 12 s (48 atoms, 6 k-points, cell with vacuum) to 8.7 min (120 atoms, 48 k-points, cell with vacuum) on 16 vCPUs (AMD EPYC), summing to 32 min.", "r²SCAN single point, 3 runs (24 atoms): from 20 s (70 k-points) to 27 s (80 k-points) on 4 vCPUs (AMD EPYC), summing to 69 s.", "r²SCAN single point with band energies, 2 runs (cell with vacuum): 1.9 min (96 atoms, 15 k-points, bands at 29 k-points) and 2.2 min (144 atoms, 10 k-points, bands at 13 k-points) on 16 vCPUs (AMD EPYC).", "r²SCAN single point with band energies, 2 runs (24 atoms, bands at 1 k-point): 7 s (16 k-points) and 7 s (25 k-points) on 4 vCPUs (AMD EPYC).", "HSE06 single point (24 atoms, 16 k-points): 8 s on 16 vCPUs (AMD EPYC).", "HSE06 single point (96 atoms, 3 k-points, cell with vacuum): 13 min on 32 vCPUs (AMD EPYC).", "HSE06 single point (48 atoms, 6 k-points, cell with vacuum): 8.0 min on 16 vCPUs (AMD EPYC).", "Together these used 28 vCPU-hours.", "These runs were for 5 cuts of its faces together."]}}